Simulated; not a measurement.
{"step": "AlH2(hfac)* → AlH(hfac)* + H*", "abbreviations": {"hfac": "hexafluoroacetylacetonate, C5HO2F6"}, "face": "Rh(111)", "about": "Part of a network of reactions for the thermal atomic layer deposition of Rh on itself. The slab was cut from the crystal at rev-vdW-DF2's lattice (a = 3.811 Å), and is 6.6 Å thick, with its lowest 50% of atoms held. In rev-vdW-DF2's tests of this slab with Cl, CO and an adatom, a finer k-mesh than the energies' moved an energy of adsorption by up to 0.01 eV (0.6%), a wider cell (where the site was the same) by 0.04 eV (2.1%), and more held layers by 0.06 eV (3.0%), where the percentages are of those energies' mean size. The clean slab has no moment in rev-vdW-DF2, but r²SCAN+rVV10 has a magnetic state that is 3 meV an atom lower, which isn't used.", "method": "Plane-wave PAW DFT in our DFT code. rev-vdW-DF2 made the structures and vibrations, from starts that learned potentials proposed, and r²SCAN+rVV10, optB88-vdW and RPBE are single points on those structures. optB88-vdW is close kin to rev-vdW-DF2, so their agreement shows little, and RPBE has no dispersion, so it binds large fragments too weakly. A star marks what is adsorbed. Each fragment is alone in its cell on a clean face, where a film that grows is crowded and rough. Energies are electronic, with no zero-point energy unless they say so. The slab is Rh100, with its lowest 50 atoms held, in a cell of 1.57 nm² by 25 Å, with a dipole correction. Its k-mesh is 2×2 shifted for structures and 3×3 for energies, which are extrapolated from a Gaussian smearing of 0.2 eV. Each energy had a search for lower electronic states. rev-vdW-DF2's also tested for a magnet, and the other methods have spin only where it found one. Wavenumbers are with the slab held still, so by the reduced mass the stretch of a bond to one of its atoms is too low, by up to about half where that atom is much the lighter. Reactants and products are each at their lowest found, and apart, from runs that aren't among those timed here. Free molecules and solids were relaxed in rev-vdW-DF2 too, in cells and meshes of their own, and each method has one cutoff for them and the slab. Atoms count as bonded within 1.22 times the sum of their covalent radii plus 0.1 Å, and hollows of different stacking aren't told apart.", "search": "The learned potential PET-MAD began 18 scans and 40 guesses with the bonds half made, and refined the lowest, which it also tried at 24 other places. Another learned potential climbed from 32 copies of the lowest tops. DFT tried 3 of the lowest paths, and a lower one may exist. Moves between sites and conformers are taken to be faster than the step. One calculator jumped between all these structures, which is the likely cause of any warning on its trajectory's energy.", "known_errors": ["Against 15 barriers of small molecules on Ru, Rh, Ir and NiAl, derived from measurements (three are those of functionals that match molecular beams, one of them RPBE), the mean absolute error was 0.41 eV (46% of the mean size) in rev-vdW-DF2, 0.50 (55%) in r²SCAN+rVV10, 0.35 (39%) in optB88-vdW and 0.16 (18%) in RPBE. On average rev-vdW-DF2 put the 7 from the gas 0.56 eV (77%) too low, the 5 splittings on the surface 0.29 eV (31%) too low and the 3 recombinations 0.28 eV (22%) too high. In rev-vdW-DF2, 29 differences between them of over 0.2 eV (0.87 on average) were 58% off, and 86% had the right sign. So rev-vdW-DF2 missed our pass mark (0.2 eV and 25%, with differences under 50% off and 85% right in sign). RPBE met it. Trends between faces are barely tested. No measured case had a halogen, a precursor or a large ligand, or was on Mo or a silicide.", "In all 26 whole reactions that were checked against tabulated enthalpies (of metal halides, carbonyls and RuO₄), all four methods put the way from the gaseous precursor to the film too far uphill, by a mean 1.6 to 1.9 eV a molecule (47% to 57% of the mean size). Their spread doesn't show this error, and how it's shared among the steps is unknown.", "A random 162 steps were searched again on PET-MAD alone, about three times as hard and from another seed. In rev-vdW-DF2 its top was over 0.1 eV lower (about 14% of a typical barrier) in 24, and that much higher in 11. Only 10 of the lower ones were converged saddles that lead to the products, and those were at most 0.5 eV lower.", "As a test of the program alone, VASP made r²SCAN+rVV10 single points on the same structures for 1099 steps of smaller fragments without spin. Its barriers differed from our DFT code's by a mean 0.004 eV (0.6% of their mean size), and by at most 0.03."], "outcome": "The top is a saddle that was converged on DFT's forces, with a negative curvature along its mode. DFT relaxations from its two sides gave the structures before and after it. Those could stop at 0.05 eV/Å, so either may be a shelf and no true minimum.", "top_above_the_reactants_eV": {"rev-vdW-DF2": 0.03, "r²SCAN+rVV10": 0.01, "optB88-vdW": 0.04, "RPBE": 0.06, "range": "0.05 eV, of values near zero (0.03 eV without RPBE)"}, "top_above_the_free_molecule_eV": {"rev-vdW-DF2": -3.05, "r²SCAN+rVV10": -3.93, "optB88-vdW": -2.95, "RPBE": -0.72, "range": "3.21 eV, 121% of their mean size (0.98 eV without RPBE)", "signs": "agree"}, "reaction_energy_eV": {"rev-vdW-DF2": -0.74, "r²SCAN+rVV10": -0.75, "optB88-vdW": -0.73, "RPBE": -0.73, "range": "0.02 eV, 3% of their mean size (0.02 eV without RPBE)", "signs": "agree"}, "rates": {"about": "By transition-state theory, at kT/h over the highest in free energy of the top and the two sides, with no tunnelling, diffusion or count of equivalent paths. Where two fragments meet, a constant is per site, and is to be multiplied by both coverages. The adsorbate's atoms vibrate harmonically on a rigid slab, with imaginary modes and those under 50 cm⁻¹ raised to that, which understates the entropy of what is loosely bound.", "°C": [200, 300, 400], "forward": {"rev-vdW-DF2_zero_point_change_to_the_top_eV": -0.04, "rev-vdW-DF2_prefactor_over_the_top_at_300_°C_per_s": "5.7e+12", "log10_rate_constant_per_s": {"rev-vdW-DF2": [12.8, 12.8, 12.8], "r²SCAN+rVV10": [13.0, 13.0, 13.0], "optB88-vdW": [12.6, 12.7, 12.7], "RPBE": [12.4, 12.5, 12.6], "range": [0.6, 0.5, 0.4], "range_without_RPBE": [0.4, 0.3, 0.3]}}, "backward": {"rev-vdW-DF2_zero_point_change_to_the_top_eV": 0.01, "rev-vdW-DF2_prefactor_over_the_top_at_300_°C_per_s": "8.6e+12", "log10_rate_constant_per_s": {"rev-vdW-DF2": [4.6, 6.1, 7.1], "r²SCAN+rVV10": [4.6, 6.1, 7.1], "optB88-vdW": [4.5, 6.0, 7.1], "RPBE": [4.3, 5.8, 6.9], "range": [0.3, 0.3, 0.2], "range_without_RPBE": [0.1, 0.1, 0.0]}}, "from_the_gas": {"about": "Of an ideal gas that is trapped at every collision, and then either leaves or takes this step, on 15 sites a nm².", "collisions_per_site_and_s_at_10_Pa": [5300.0, 4800.0, 4400.0], "log10_chance_per_collision": {"rev-vdW-DF2": [0.0, 0.0, 0.0], "r²SCAN+rVV10": [0.0, 0.0, 0.0], "optB88-vdW": [0.0, 0.0, 0.0], "RPBE": [0.0, -0.4, -1.2], "range": [0.0, 0.4, 1.2], "range_without_RPBE": [0.0, 0.0, 0.0]}}}, "in_rev-vdW-DF2": {"apart": {"AlH2(hfac)*": "Al to 3 Rh; H to 3 Rh; H to 1 Rh; C to 1 Rh (×3); O to 1 Rh", "AlH(hfac)*": "Al to 3 Rh; H to 1 Rh; O to 1 Rh; C to 1 Rh (×3)", "H*": "H to 3 Rh"}, "along_the_path": {"before": {"eV_against_the_top_on_the_structures_mesh": -0.02, "parting_Al1–H2_Å": 2.01, "bonded": "Al to 3 Rh; H to 3 Rh; H to 1 Rh; C to 1 Rh (×3); O to 1 Rh"}, "top": {"eV_against_the_top_on_the_structures_mesh": 0.0, "parting_Al1–H2_Å": 2.33, "bonded": "Al to 3 Rh; H to 3 Rh; H to 1 Rh; C to 1 Rh (×3); O to 1 Rh"}, "after": {"eV_against_the_top_on_the_structures_mesh": -0.08, "parting_Al1–H2_Å": 2.96, "bonded": "Al to 3 Rh; H to 3 Rh; H to 1 Rh; C to 1 Rh (×3); O to 1 Rh"}}, "at_the_top": {"bonds_to_the_slab_Å": {"Al1–Rh(s)": [2.48, 2.5, 2.55], "H2–Rh(s)": [1.72, 1.73, 1.74], "H3–Rh(s)": [1.69], "C5–Rh(s)": [2.27], "C6–Rh(s)": [2.16], "C8–Rh(s)": [2.15], "O9–Rh(s)": [2.18]}, "own_bonds_Å": {"Al1–H3": 1.85, "Al1–O4": 1.78, "O4–C5": 1.35, "C5–C6": 1.44, "C6–C8": 1.48, "Al1–O9": 1.85, "C8–O9": 1.41, "C8–C10": 1.53, "C10–F11": 1.35, "C10–F12": 1.35, "C10–F13": 1.36, "C5–C14": 1.53, "C14–F15": 1.35, "C14–F16": 1.36, "C14–F17": 1.35}, "bader_charge_e": 0.01, "bader_charges_e": {"Al1": 2.29, "O4": -1.27, "C5": 0.58, "C6": -0.08, "C8": 0.44, "O9": -1.19, "C10": 1.75, "F11": -0.64, "F12": -0.64, "F13": -0.61, "C14": 1.75, "F15": -0.64, "F16": -0.64, "F17": -0.61}, "work_function_eV": {"clean": 5.42, "with_it": 5.47}, "d_band_centre_of_the_bonded_atoms_when_clean_eV": -1.77, "largest_move_of_a_slab_atom_Å": 0.41, "wavenumbers_cm-1": "365i 46 61 61 64 67 73 97 126 153 187 206 243 265 281 293 319 359 371 375 393 449 476 507 517 539 594 596 608 674 690 731 772 787 806 879 949 1007 1055 1072 1091 1099 1136 1176 1226 1263 1357 1387 1415 1518 3053", "structure_Å": "Al1 0.00 0.00 1.93; H2 -1.14 0.75 0.03; H3 1.60 -0.92 1.93; O4 -0.67 1.39 2.81; C5 -1.95 1.74 2.55; C6 -3.03 0.82 2.29; H7 -4.02 1.14 2.61; C8 -2.84 -0.64 2.15; O9 -1.50 -1.07 2.10; C10 -3.57 -1.46 3.21; F11 -3.47 -2.79 2.99; F12 -4.88 -1.14 3.29; F13 -3.02 -1.23 4.43; C14 -2.28 3.05 3.27; F15 -1.41 4.04 2.95; F16 -3.54 3.49 3.00; F17 -2.20 2.86 4.60; Rh(s) -1.15 -1.00 -0.05; Rh(s) 1.62 -0.82 0.24; Rh(s) 0.34 1.64 0.01; Rh(s) -2.55 1.67 0.36; Rh(s) -3.75 -0.83 0.21"}}, "notes": ["Whatever has over nine atoms other than H is in a wider cell than the rest. Each energy is taken against its own cell's clean slab.", "No barrier was sought between the gas and its adsorbed state."], "run_times": ["a search for a fragment's poses with the learned potential PET-MAD (117 atoms): 1,443 s on 16 vCPUs (AMD EPYC).", "a search for a step's saddles with the learned potential PET-MAD (117 atoms): 2,133 s on 16 vCPUs (Intel Xeon).", "rev-vdW-DF2 search for a saddle and its ends in our DFT code, with the learned potential PET-MAD choosing the steps, 4 runs (117 atoms): 569 to 6,651 s each on 16 vCPUs (AMD EPYC, Intel Xeon).", "rev-vdW-DF2 relaxation of a slab in our DFT code (100 atoms): 59 s on 16 vCPUs (AMD EPYC).", "rev-vdW-DF2 single point on a slab in our DFT code, with a search for lower electronic states, 3 runs (100 to 117 atoms): 37 to 3,400 s each on 16 vCPUs (AMD EPYC, Intel Xeon).", "r²SCAN+rVV10 single point on a slab in our DFT code, with a search for lower electronic states, 2 runs (100 to 117 atoms): 352 to 850 s each on 16 vCPUs (AMD EPYC, Intel Xeon).", "optB88-vdW single point on a slab in our DFT code, with a search for lower electronic states, 2 runs (100 to 117 atoms): 75 to 345 s each on 16 vCPUs (AMD EPYC, Intel Xeon).", "RPBE single point on a slab in our DFT code, with a search for lower electronic states, 2 runs (100 to 117 atoms): 57 to 85 s each on 16 vCPUs (AMD EPYC).", "searches for saddles and their ends with a learned potential, and not DFT (117 atoms): 27 s on one shared H100.", "rev-vdW-DF2 force constants of an adsorbate by finite differences in our DFT code, 3 runs (117 atoms): 1,734 to 2,906 s each on 16 vCPUs (Intel Xeon)."]}